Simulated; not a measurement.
{"film": "amorphous Ga–Zn oxide (Ga:Zn = 2:1)", "defect": "a proton", "series": "Protons in whole cells of amorphous In–Ga–Zn oxides, from film to film", "method": "Plane-wave PAW DFT in our DFT code, at the one k-point (¼, ¼, ¼) and at the film's own fixed lattice. r²SCAN found the structures, with the middle of a smooth cutoff at 330 eV in the searches and then at 540 eV. HSE06, DD-PBE0 and HISS are single points at those structures, at 510 eV. DD-PBE0 has 1/ε∞ = 0.313 of exact exchange, by the film's calculated ε∞, and HISS is a double range-separated hybrid. An even number of electrons was relaxed without spin, and then tested for a lower magnetic state in r²SCAN, but not in the hybrids. \"HSE06, relaxed\" has each structure converged again in HSE06. The search alone was at the k-point (½, ½, ½). A site is named by the metals about its O in the perfect film. The proton was relaxed from three starts on every O, and from more on the lower ones, with no anneal of the film. The hydride was relaxed in holes throughout the cell, and again about the lowest. A minimum or a hop wasn't kept if its atoms that move over 0.5 Å are 20 or more, and form a chain across the cell, and so join their own images. A glass can relax for good when it's disturbed. So at low or limiting minima the defect was undone and the film relaxed, and any gain of over 0.05 eV was added back there, and at each minimum that is nearer to that film than to the first. That test can miss a gain, so a low site may still owe some of its depth to one. It can also find a gain that a form hadn't taken, which puts that form too high. H⁻ was also searched at a few single sites of the same cell, at (¼, ¼, ¼) and with its hops. The lowest of those forms count too where, after tests for a chain and for a gain, they lie clearly under the others in r²SCAN or in a hybrid's single point. At −1, H was also searched throughout the cell as a hydroxyl beside two electrons that metals trap, mostly by drawing two metals together as the O between them made way. That search was at (¼, ¼, ¼), and passed over any form whose undoing left the glass itself lower. Each such form has its own correction for images. It had no hops, so how fast it arises is unknown. Hops between those minima were then tried in rounds, the likeliest to carry the flow first, by nudged elastic bands or from guessed saddles, and each saddle was converged and relaxed down both sides. It gets the lesser of their gains, and lies no lower than either. A converged elastic band also joins its own ends, at its top, and a low one that failed to was run longer, with twice the images. A band can step over a narrow saddle or a gain, or pass through a minimum or a hop that spans the cell, and so may join its ends too low. The search paired only minima whose O lie within 3.5 Å in the perfect film, and tried at most two hops between two O. But the film can shift two O together, so a last stage also allowed pairs whose O lie further apart, and any hop that was guessed to be low. It tried those that were likely to lower the way across, in up to six rounds. The long-range barrier is the top of the lowest way that was found from a site to its own periodic image, over the cell's lowest site, without the zero-point energy. The diffusivity D is that of one defect in equilibrium on the whole periodic network, as the mean of three axes. The search aims at the lowest way in any direction, so D is often that of one channel, which repeats from cell to cell. Rates are from harmonic transition-state theory with quantum modes and no thermal expansion, times Skodje and Truhlar's tunnelling factor for a parabolic barrier. A prefactor is one saddle's rate divided by exp(−barrier/kT), so it includes the zero-point energy, which the barrier leaves out. Every method's rate has r²SCAN's prefactor, in which any other mode within 15 cm⁻¹ of zero counts as 15. The modes are the whole cell's, at the search's settings. A site's share of the time includes its vibrations' free energy, and a rate from the lowest site counts only for that site's share. Only the sites and saddles that matter most were converged at 540 eV, and have their own hybrids and modes. The rest keep the search's energies, moved as those moved on average, though a hybrid can reorder them by a few tenths of an eV. A linear fit of ours, of the hybrids' energies to interatomic distances, then picked any further minima of charge +1 that a hybrid might put under the lowest, and up to three of those were converged too. One was passed over if it lay in another relaxed film, or if its own or a neighbour's undoing showed a gain in r²SCAN, or by that fit one of over half its depth in a hybrid. No value is the fit's. It also picked saddles to converge, where their assumed heights made a hybrid's way across seem too low or too high. A step's free energy is never taken as lower than that of either end. Where unconverged minima more than halved D in that way, the weightiest were converged too. A missed hop would make D too low, and a missed deeper site too high. A real film also has rarer and deeper sites than one cell, and other defects that trap, so fewer defects should move more slowly there. A formation energy has the Fermi level at the same method's conduction edge, with the atoms at rest, counts O from ½O₂ and H from ½H₂, and has Kumagai and Oba's correction for a charge's images, as the mean over the cell's converged structures at that charge. The level is the Fermi level at which the lowest forms that were found at the two charges tie, wherever they lie in the cell. It's counted from that edge, so one in the gap is negative. D at the edge is for the Fermi level at the conduction edge, if the proton freely becomes the cell's lowest hydride or, where that was searched, its lowest hydroxyl beside two trapped electrons, which are assumed not to move. It counts H's own three modes in each. A hydride can in fact hop, which may raise it by several decades where the (+1/−1) level is in the gap, while a lower form at −1 would lower it. In, Ga and Zn count as bonded to O within 2.65, 2.35 and 2.5 Å, and to H within 2.45, 2.2 and 2.25. A bond to O is broken or made if it passes that by 0.15 Å on both sides.", "film's_making": "The film is modelled by 8 cubic, periodic and stoichiometric cells of 168 atoms, with no surface and no hydrogen of their own. A learned potential cooled each from a melt, at 10 K/ps from 1,900 to 700 K, at no pressure. r²SCAN relaxed the cells to zero pressure, though a cube keeps a shear stress of about 1 GPa, and aged them: it put a vacancy (neutral, and +2) or a proton at each O, or a hydride beside each metal atom, relaxed, undid that and relaxed again, and kept any form that was over 0.04 eV lower with no O–O or metal–metal bond. A wider search can still find lower ones. A sputtered or ALD film isn't made so, and its structure may differ.", "known_errors": "In six cells of different compositions, r²SCAN's search went on with more starts at every O and about 70% more hops, but within its limits on which minima it pairs. That moved the barrier by at most 0.04 eV (3%), and D at 300 °C by at most 0.4 of a decade. An anneal by a learned potential, of 32 ps at up to 900 K, then led to a deeper site in two, by 0.12 and 0.18 eV (9 and 15% of the barrier, and about a decade in D), or in all six, by up to 0.5, if changes that span the cell count. In 14 cells the lowest site and the two weightiest saddles were converged again in a cell eight times as large, in r²SCAN at the lower cutoff and with no new search. The heights of 27 saddles moved by 0.12 eV (root mean square; 9% of the mean barrier), and by up to 0.3, while 1 didn't converge. None of those cells was of lowered density. Some of a site's depth in a hybrid may be a gain of the film's that r²SCAN lacks. The remaining tests were of single hops in such films. At the full cutoff and with opposite finite differences, 12 hops' r²SCAN prefactors moved by 0.08 of a decade (root mean square; 20%), but the harmonic approximation itself wasn't tested. At the same structures, 31 r²SCAN barriers differed in VASP by 0.05 eV (root mean square; 6%). Against the RPA at the same structures, 36 barriers of defects with H were on average 12% lower in r²SCAN, and 7 to 8% in HSE06 and DD-PBE0, while HISS's scattered by 12%. For 24 of bare vacancies, the root mean square difference was 5% in HSE06 and DD-PBE0, 10% in r²SCAN and 14% in HISS.", "lab_check": "For H⁺ in crystalline In₂O₃, HSE06's diffusivity at 450 °C was 6 times the measured one, within our bar of 30 times, but its activation energy was 44% (0.21 eV) too high, which misses our bar of 25%. In amorphous InGaZnO₄, HSE06's diffusivity (a geometric mean of eight cells) was off from four measured ones by a factor of 12 (from the logarithms' root mean square), within the bar of 30, being about 12 times too low at 100 °C and 19 times too high at 400. Its activation energy was 54% (0.44 eV) over the slope through those four, which misses the bar of 25%, and the other methods' were 46 to 68% over. The search was widened after the first comparison, in which HSE06 had a factor of 14 and 61%. The four are from one study, by way of a later paper's figure, of films rich in H whose ratio we took to be 1:1:1, and don't lie on one line: deuterium's slope up to 200 °C is 0.89 eV, and H's from 300 °C is 1.29. In crystalline ZnO, where we set no bar as measured slopes disagree, HSE06's diffusivity at 300 °C was about 85 times two measured ones, which traps may lower. Models of films' anneals and transistors' drift that were built on like calculations have missed their tests against measurements.", "cell": {"name": "cell 2", "atoms": "Ga48 Zn24 O96", "side_Å": 12.77, "film's_density_g/cm³": 5.08, "defects_per_cm³": "5e+20"}, "search": "432 relaxations and 353 tried hops gave 294 minima and 279 saddles that were kept. Of those, 5 sites and 5 tops were converged at 540 eV and kept, which in r²SCAN at 300 °C have 100% of the defect's time and 98% of the resistance. The main ones are given.", "lowest_sites": [{"site": "O 101 (Zn3)", "hydrogen": [{"nearest_O_Å": 1.016, "next_O_Å": 1.6, "between_those_O_Å": 2.58, "nearest_O's_metals": "Zn at 1.91 Å (4 O), Zn at 1.95 Å (4 O), Zn at 2.08 Å (4 O)", "Bader_charge_e": 0.63}], "film's_change": {"furthest_move": "O by 0.37 Å"}, "over_the_lowest_eV": {"r²SCAN": 0.0, "HSE06": 0.01, "DD-PBE0": 0.03, "HISS": 0.07, "HSE06, relaxed": 0.01}, "share_of_the_defect's_time_in_r²SCAN": {"100 °C": "20%", "400 °C": "9%"}}, {"site": "O 128 (GaZn3)", "hydrogen": [{"nearest_O_Å": 0.985, "next_O_Å": 1.81, "between_those_O_Å": 2.72, "nearest_O's_metals": "Zn at 1.99 Å (4 O), Zn at 2.03 Å (4 O), Zn at 2.12 Å (5 O)", "Bader_charge_e": 0.62}], "film's_change": {"furthest_move": "Ga by 0.63 Å", "move_over_0.5_Å": "1 Ga", "bonds_broken": "1 Ga–O", "bonds_made": "1 Zn–O"}, "over_the_lowest_eV": {"r²SCAN": 0.01, "HSE06": 0.0, "DD-PBE0": 0.0, "HISS": 0.0, "HSE06, relaxed": 0.0}, "share_of_the_defect's_time_in_r²SCAN": {"100 °C": "15%", "400 °C": "12%"}}, {"site": "O 108 (Ga2Zn)", "hydrogen": [{"nearest_O_Å": 0.977, "next_O_Å": 2.12, "between_those_O_Å": 3.03, "nearest_O's_metals": "Zn at 2.02 Å (4 O), Ga at 2.03 Å (5 O), Ga at 2.15 Å (5 O)", "Bader_charge_e": 0.61}], "film's_change": {"furthest_move": "O by 0.39 Å"}, "over_the_lowest_eV": {"r²SCAN": 0.05, "HSE06": 0.07, "DD-PBE0": 0.07, "HISS": 0.08, "HSE06, relaxed": 0.07}, "share_of_the_defect's_time_in_r²SCAN": {"100 °C": "62%", "400 °C": "74%"}}], "lowest_way_across_in_r²SCAN": {"steps": 14, "sites": "O 148 (Ga3), O 108 (Ga2Zn), O 85 (Ga2Zn), O 101 (Zn3), O 82 (GaZn3), O 87 (GaZn2), O 148 (Ga3)"}, "limiting_steps": [{"step": "the proton turns on its O", "top": "a saddle", "sites": ["Ga3"], "H_moves_Å": 2.39, "film's_change": {"furthest_move": "O by 0.62 Å", "move_over_0.5_Å": "1 O"}, "hydrogen": [{"nearest_O_Å": 0.964, "next_O_Å": 1.99, "between_those_O_Å": 2.82, "nearest_O's_metals": "Ga at 1.84 Å (4 O), Ga at 1.96 Å (5 O)", "Bader_charge_e": 0.57}], "atoms_within_3.5_Å_of_the_moving_H_xyz": "H 0.00 0.00 0.00; O -0.92 0.16 -0.23; O 1.29 -1.41 0.56; Ga 0.98 -0.07 1.87; O 1.53 1.33 0.81; Ga -0.77 0.34 -2.06; Ga -2.03 -0.92 0.97; O -0.78 -0.44 2.30; Zn 1.69 -1.52 -1.42; O 0.24 -1.06 -2.62; O -0.21 2.06 -2.33; O -1.97 -2.57 0.16; Zn 0.73 -2.81 1.59; Zn 3.30 1.01 0.17; O -0.26 3.41 0.57", "imaginary_wavenumber_cm⁻¹": 516, "over_the_lowest_site_eV": {"r²SCAN": 1.1, "HSE06": 1.15, "DD-PBE0": 1.15, "HISS": 1.13, "HSE06, relaxed": 1.15}, "prefactor_from_r²SCAN's_lowest_site_THz": {"100 °C": 39.0, "200 °C": 51.0, "300 °C": 62.0, "400 °C": 71.0}, "share_of_the_network's_resistance_in_r²SCAN": {"100 °C": "75%", "400 °C": "64%"}}, {"step": "the proton moves to another O", "top": "a saddle", "sites": ["GaZn2", "Ga3"], "H_moves_Å": 1.09, "film's_change": {"furthest_move": "Zn by 0.86 Å", "move_over_0.5_Å": "2 Zn", "bonds_broken": "1 Ga–O and 2 Zn–O", "bonds_made": "1 Ga–O and 1 Zn–O"}, "hydrogen": [{"nearest_O_Å": 1.143, "next_O_Å": 1.29, "between_those_O_Å": 2.38, "nearest_O's_metals": "Zn at 1.89 Å (4 O), Ga at 2.02 Å (5 O), Zn at 2.21 Å (5 O)", "Bader_charge_e": 0.6}], "atoms_within_3.5_Å_of_the_moving_H_xyz": "H 0.00 0.00 0.00; O 0.95 -0.48 0.41; O -0.93 0.88 -0.09; Ga 0.56 1.06 1.65; Zn 1.59 -0.56 -1.70; Ga -0.93 1.30 -1.85; Ga -2.27 -0.02 0.96; Zn 0.37 -1.72 1.72; O -0.97 0.28 2.32; O 0.02 -0.05 -2.63; O -2.20 -1.67 0.15; O 1.37 2.38 0.71", "imaginary_wavenumber_cm⁻¹": 404, "over_the_lowest_site_eV": {"r²SCAN": 1.18, "HSE06": 1.2, "DD-PBE0": 1.2, "HISS": 1.22, "HSE06, relaxed": 1.19}, "prefactor_from_r²SCAN's_lowest_site_THz": {"100 °C": 1500.0, "200 °C": 1100.0, "300 °C": 860.0, "400 °C": 730.0}, "share_of_the_network's_resistance_in_r²SCAN": {"100 °C": "24%", "400 °C": "25%"}, "sets_the_barrier_in": ["r²SCAN", "HSE06", "DD-PBE0", "HSE06, relaxed"]}, {"step": "the proton turns on its O", "top": "a saddle", "sites": ["Ga2Zn"], "H_moves_Å": 2.02, "film's_change": {"furthest_move": "Zn by 0.71 Å", "move_over_0.5_Å": "1 Zn", "bonds_broken": "1 Zn–O"}, "hydrogen": [{"nearest_O_Å": 0.964, "next_O_Å": 2.3, "between_those_O_Å": 2.72, "nearest_O's_metals": "Ga at 1.91 Å (4 O), Ga at 1.99 Å (5 O)", "Bader_charge_e": 0.59}], "atoms_within_3.5_Å_of_the_moving_H_xyz": "H 0.00 0.00 0.00; O 0.38 -0.82 0.34; O 0.55 1.61 1.56; Zn -1.07 0.90 1.91; Ga 2.28 -0.67 0.41; Ga -0.66 -2.30 1.17; O 0.09 1.10 -2.71; O 2.83 0.23 -1.08; O -1.20 -0.89 2.74; Zn 1.85 1.38 -2.25; O 0.08 -3.34 -0.19; O -2.79 1.35 1.35; O 2.76 -0.03 2.01; O -2.81 1.17 -1.68", "imaginary_wavenumber_cm⁻¹": 371, "over_the_lowest_site_eV": {"r²SCAN": 1.01, "HSE06": 1.07, "DD-PBE0": 1.1, "HISS": 1.15, "HSE06, relaxed": 1.07}, "prefactor_from_r²SCAN's_lowest_site_THz": {"100 °C": 260.0, "200 °C": 280.0, "300 °C": 300.0, "400 °C": 320.0}, "share_of_the_network's_resistance_in_r²SCAN": {"100 °C": "1%", "400 °C": "4%"}}, {"step": "the proton moves to another O", "top": "a saddle", "sites": ["Zn3", "GaZn3"], "H_moves_Å": 1.48, "film's_change": {"furthest_move": "O by 0.27 Å"}, "hydrogen": [{"nearest_O_Å": 1.194, "next_O_Å": 1.28, "between_those_O_Å": 2.39, "nearest_O's_metals": "Zn at 1.88 Å (5 O), Zn at 1.96 Å (4 O), Zn at 2.15 Å (5 O)", "Bader_charge_e": 0.62}], "atoms_within_3.5_Å_of_the_moving_H_xyz": "H 0.00 0.00 0.00; O -0.92 -0.75 -0.11; O 0.96 0.50 0.67; Zn 0.50 -1.32 1.41; Zn -2.37 0.41 0.18; O 0.88 1.72 -1.73; Zn 0.11 1.93 1.84; Ga 2.28 1.44 -0.33; O -1.78 1.15 2.08; O 1.27 -2.80 0.27; O -1.92 2.45 -0.25; Zn -2.14 -2.25 -0.44; Ga -0.24 3.09 -1.08; O -1.07 -1.52 2.90", "imaginary_wavenumber_cm⁻¹": 1009, "over_the_lowest_site_eV": {"r²SCAN": 0.98, "HSE06": 1.05, "DD-PBE0": 1.1, "HISS": 1.23, "HSE06, relaxed": 1.05}, "prefactor_from_r²SCAN's_lowest_site_THz": {"100 °C": 1800.0, "200 °C": 630.0, "300 °C": 350.0, "400 °C": 240.0}, "share_of_the_network's_resistance_in_r²SCAN": {"100 °C": "0%", "400 °C": "2%"}, "sets_the_barrier_in": ["HISS"]}], "long-range_barrier_eV": {"r²SCAN": 1.18, "HSE06": 1.2, "DD-PBE0": 1.2, "HISS": 1.23, "HSE06, relaxed": 1.19}, "its_range_across_methods": {"eV": 0.05, "percent_of_their_mean": 4}, "that_barrier_plus_the_lowest_site's_formation_energy_eV": {"r²SCAN": 0.43, "HSE06": 0.67, "DD-PBE0": 1.2, "HISS": 1.03, "HSE06, relaxed": 0.69}, "level_(+1/−1)_between_the_lowest_forms,_with_H⁻_alone_at_−1,_from_the_conduction_edge_eV": {"r²SCAN": 0.46, "HSE06": 0.26, "DD-PBE0": -0.29, "HISS": -0.11, "HSE06, relaxed": 0.23}, "that_level_with_the_lower_of_H⁻_and_a_hydroxyl_beside_two_trapped_electrons_eV": {"r²SCAN": 0.17, "HSE06": -0.04, "DD-PBE0": -0.55, "HISS": -0.31, "HSE06, relaxed": -0.07}, "methods_agree_on_that_one's_sign": false, "diffusivity": {"100 °C": {"log10_of_D_in_cm²/s": {"r²SCAN": -16.3, "HSE06": -16.8, "DD-PBE0": -16.8, "HISS": -16.7, "HSE06, relaxed": -16.8}, "range_in_decades": 0.5, "log10_of_D_at_the_edge": {"r²SCAN": -16.3}, "proton's_over_deuteron's_in_r²SCAN": 1.6}, "200 °C": {"log10_of_D_in_cm²/s": {"r²SCAN": -13.2, "HSE06": -13.6, "DD-PBE0": -13.6, "HISS": -13.6, "HSE06, relaxed": -13.6}, "range_in_decades": 0.4, "log10_of_D_at_the_edge": {"r²SCAN": -13.2, "HSE06": -14.0}, "proton's_over_deuteron's_in_r²SCAN": 1.5}, "300 °C": {"log10_of_D_in_cm²/s": {"r²SCAN": -11.2, "HSE06": -11.5, "DD-PBE0": -11.5, "HISS": -11.6, "HSE06, relaxed": -11.5}, "range_in_decades": 0.4, "log10_of_D_at_the_edge": {"r²SCAN": -11.2}, "proton's_over_deuteron's_in_r²SCAN": 1.5}, "400 °C": {"log10_of_D_in_cm²/s": {"r²SCAN": -9.8, "HSE06": -10.1, "DD-PBE0": -10.1, "HISS": -10.2, "HSE06, relaxed": -10.1}, "range_in_decades": 0.4, "log10_of_D_at_the_edge": {"r²SCAN": -9.8, "HSE06": -10.3, "DD-PBE0": -17.7, "HISS": -14.3, "HSE06, relaxed": -10.6}, "proton's_over_deuteron's_in_r²SCAN": 1.5}}, "Arrhenius_fit_of_D": {"activation_energy_eV": {"r²SCAN": 1.07, "HSE06": 1.12, "DD-PBE0": 1.11, "HISS": 1.07, "HSE06, relaxed": 1.12}, "log10_of_D0_in_cm²/s": {"r²SCAN": -1.8, "HSE06": -1.7, "DD-PBE0": -1.8, "HISS": -2.2, "HSE06, relaxed": -1.7}}, "notes": ["The defect was undone at 19 minima of charge +1, and the film gained under 0.05 eV at each."], "run_times": ["rough r²SCAN relaxations of a search, in our DFT code, 25 runs (168 atoms): 41 to 140 s each on 4 vCPUs (AMD EPYC, Intel Xeon).", "rough r²SCAN searches for saddles, from guesses or nudged elastic bands, with their descents, in our DFT code, 206 runs (169 atoms): 94 to 4,187 s each on 4 vCPUs (AMD EPYC, Intel Xeon).", "r²SCAN relaxation and single point, in our DFT code, 5 runs (169 atoms): 162 to 622 s each on 8 vCPUs (AMD EPYC, Intel Xeon).", "single points in HSE06, DD-PBE0, HISS, with the search for lower states, in our DFT code, 6 runs (169 atoms): 619 to 1,963 s each on 16 vCPUs (AMD EPYC, Intel Xeon).", "HSE06 relaxation and single point, in our DFT code, 3 runs (169 atoms): 566 to 1,131 s each on 16 vCPUs (AMD EPYC, Intel Xeon).", "the whole cell's rough r²SCAN force constants, by finite differences, in our DFT code, 6 runs (169 atoms): 7,461 to 14,155 s each on 4 vCPUs (AMD EPYC, Intel Xeon).", "single points in HSE06, DD-PBE0, HISS, with the search for lower states, in our DFT code, 4 runs (169 atoms): 40 to 42 s each on one H100.", "HSE06 relaxation and single point, in our DFT code, 2 runs (169 atoms): 22 to 30 s each on one H100.", "the whole cell's rough r²SCAN force constants, by finite differences, in our DFT code, 4 runs (169 atoms): 121 to 176 s each on one H100.", "r²SCAN saddle search and single point, in our DFT code, 5 runs (169 atoms): 173 to 452 s each on 8 vCPUs (AMD EPYC, Intel Xeon).", "HSE06 saddle search and single point, in our DFT code, 3 runs (169 atoms): 522 to 3,216 s each on 16 vCPUs (AMD EPYC, Intel Xeon).", "HSE06 saddle search and single point, in our DFT code, 2 runs (169 atoms): 30 to 33 s each on one H100.", "the molecule H₂ in each method, in our DFT code (2 atoms): 56 s on one H200."]}